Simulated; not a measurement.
{"formula": "CaLa4Si3O13", "space_group": "P6_3", "property": "surface energy and band edges", "of": {"face": "(1 1 -2 0)", "terminations": ["O (out of SiO), with half a plane of O at 0.30 Å, Si (out of LaSi) at 1.03 Å, O (out of 4 O) at 1.24 Å, O at 1.79 Å, Ca2La2O (out of Ca2La2O2) at 2.11 Å and O at 2.43 Å beneath it as cut", "O (out of Ca2La2O2), with 3 O (out of 4 O) at 0.81 Å, La (out of LaSi) at 1.05 Å, LaO at 1.29 Å, SiO2 at 1.66 Å, half a plane of O at 1.88 Å, Si (out of SiO) at 2.09 Å and LaO at 2.28 Å beneath it as cut"]}, "method": {"name": "r²SCAN on a slab", "program": "dft"}, "notes": ["The cut isn't flat, but goes round some atoms.", "The slab's two sides differ, so its energy and stress are their means, and any pair of numbers is in the order of the terminations.", "The slab is bare and stoichiometric. A learned potential (PET-OMat) chose its cut.", "The remaining notes are on the crystal's structure and ground state.", "The gap in r²SCAN is typically 20 to 30% too narrow, by our tests."], "caution": "Some of these results are doubtful; see the notes after them.", "values": {"mean_surface_energy_J_per_m2": null, "ionisation_energy_eV": null, "electron_affinity_eV": null}, "structure": {"cell": {"a": 9.653, "c": 7.143}, "sites": [["Ca", "2b", "1/3", "2/3", 0.0074], ["La", "2b", "1/3", "2/3", 0.5063], ["La", "6c", 0.0141, 0.769, 0.2539], ["Si", "6c", 0.0301, 0.6268, 0.7524], ["O", "2a", 0, 0, 0.212], ["O", "6c", 0.0713, 0.7541, 0.9237], ["O", "6c", 0.1023, 0.7379, 0.5648], ["O", "6c", 0.1285, 0.5314, 0.7724], ["O", "6c", 0.1619, 0.4906, 0.2421]], "relaxed_in": "r²SCAN", "starting_structure": "a calculated one from the Materials Project", "slab": {"atoms": 210, "thickness_A": 24.1, "surface_cell": {"a": 7.14, "b": 16.72, "gamma": 90.0}}}, "ground_state": {"method": "r²SCAN", "program": "dft", "energy_above_hull_meV_per_atom": 0, "magnetic_order": "none"}, "notes_on_the_results": {"notes": ["As cut, the slab has an electric field inside, from a polar cut or from charge that passes between its sides, and it wasn't relaxed. Another termination of this face needn't have one. Such a field tilts a slab's levels, and makes its energy depend on its thickness. So its figures are unreliable, and none is given as a value.", "The cut breaks 16.7 La–O (2.32 to 2.77 Å) and 3.3 Ca–O (2.37 to 2.42 Å) bonds per nm², besides 1.7 Ca–O (3.10 Å) contacts, for the two new faces together."], "on_the_method": {"known_error": "None applies, since it gives no value."}}, "run_times": {"this_property": ["The learned potential PET-OMat, first guess at the structure, which DFT may not use (42 atoms): 11 s on 4 vCPUs (AMD EPYC).", "The learned potential PET-OMat, screening and relaxations of candidate slabs, 6 runs: from 2.8 min (at most 128 atoms, 1 face) to 14 min (at most 200 atoms, 6 faces) on 16 vCPUs, summing to 40 min.", "r²SCAN single point, 8 runs: from 16 s (84 atoms, 4 k-points, cell with vacuum) to 5.0 min (42 atoms, 448 k-points) on 16 vCPUs, summing to 17 min.", "r²SCAN single point, 3 runs (42 atoms): from 29 s (30 k-points) to 40 s (28 k-points) on 4 vCPUs, summing to 1.7 min.", "r²SCAN single point (210 atoms, 32 k-points, cell with vacuum): 9.2 min on 32 vCPUs (AMD EPYC).", "r²SCAN single point, 2 runs (42 atoms): 33 s (36 k-points) and 49 s (30 k-points) on 4 vCPUs (Intel Xeon).", "r²SCAN relaxation in a fixed cell, 2 runs (6 k-points, cell with vacuum): 37 s (84 atoms, 6 steps) and 4.1 min (126 atoms, 7 steps) on 16 vCPUs.", "r²SCAN single point with band energies (126 atoms, 9 k-points, bands at 14 k-points, cell with vacuum): 3.1 min on 16 vCPUs (AMD EPYC).", "r²SCAN single point with band energies, 2 runs (42 atoms, bands at 1 k-point): 15 s (12 k-points) and 23 s (3×3×3 k-mesh) on 4 vCPUs (AMD EPYC).", "HSE06 single point with band energies (42 atoms, 12 k-points, bands at 1 k-point): 32 s on 16 vCPUs (AMD EPYC).", "HSE06 single point (84 atoms, 4 k-points, cell with vacuum): 89 s on 16 vCPUs (AMD EPYC).", "Together these used 23 vCPU-hours.", "These runs were for 5 cuts of its faces together."]}}